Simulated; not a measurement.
{"material": "amorphous Sn₃₇Ga₃₅In₂₈ oxide", "family": "amorphous oxide semiconductors", "design": {"base": "In", "second": "Sn", "second_percent": 37, "third": "Ga", "third_percent": 35, "fourth": null, "fourth_percent": 0}, "nominal_atomic_percent": {"Ga": 13.04, "In": 10.43, "O": 62.76, "Sn": 13.78}, "method": "One cell of this glass, which learned potentials quenched from the melt and DFT then relaxed. One cell's values scatter about the glass's. Springs kept the hot anions from pairing. So fast a quench leaves more disorder than a real glass has, and the composition may really crystallise or unmix. VASP then calculated the cells in r²SCAN+rVV10 at one k-point, without spin. A learned potential proposes how the ions follow a strain or a field, and directions in which it slides are pinned. That can leave one cell's modulus a fifth too high. The moduli are Voigt's averages, an upper bound. Neighbours are counted within 1.32 times the cation's usual distance to its three nearest anions, and their means are over the cations. The mean bond length averages each kind of bond's median. The formation energy is from the elements' crystals and molecules, with no correction. The electrons' responses are plain r²SCAN's. The spectrum is of independent electrons on a finer mesh, with the empty bands raised by HSE06's shift. Tauc's line is fitted where α is 30,000 to 200,000 per cm, and no gap is given where it ends well below the cells' lowest transitions. The index is at 633 nm, from ε∞ in a finite field, with that spectrum's dispersion.", "check_against_measurements": {"summary": "Against measurements on dense films and bulk glasses of oxides and oxynitrides, this method's mean error, and its root-mean-square error in a change, were: density 1% low and 5% (45 cases); Young's modulus 18% low and 21% (29 cases); index 1% high and 3% (34 cases); dielectric constant κ 3% low and 37% (76 cases); Tauc gap 13% low and 23% (31 cases, and 1 with no value). Over amorphous materials of all sorts, they were 1% high and 2% for 50 bond lengths, and 1% high and 13% for 53 coordination numbers. No formation energy or thermal conductivity was compared.", "properties": {"density": {"bar": "met", "least_change_taken_as_resolved": "12%"}, "Young's modulus": {"bar": "missed, with an error in a change of 21% (23% among films), against a bar of 11% and 64% for predicting no change", "least_change_taken_as_resolved": "26%"}, "refractive index": {"bar": "missed, with an error in a change of 4.1% among films, against a bar of 3.5% and 19% for predicting no change", "least_change_taken_as_resolved": "7%"}, "dielectric constant κ": {"bar": "missed, with an error in a change of 37% (45% among films), against a bar of 15% and 90% for predicting no change", "least_change_taken_as_resolved": "57%"}, "mean bond length": {"bar": "missed, with an error in a change of 2.7% among films, against a bar of 2% and 22% for predicting no change", "least_change_taken_as_resolved": "4%"}, "mean coordination number": {"bar": "missed, with an error in a change of 13% (15% among films), against a bar of 10% and 69% for predicting no change", "least_change_taken_as_resolved": "17%"}}}, "atoms_in_the_cell": {"Ga": 14, "In": 10, "O": 64, "Sn": 14}, "density_g_per_cm3": 6.258, "youngs_modulus_gpa": 105.268, "mean_coordination": 5.316, "mean_bond_length_angstrom": 2.033, "formation_energy_ev_per_atom": -1.849, "bulk_modulus_gpa": 113.434, "shear_modulus_gpa": 39.124, "failures": [], "structure_from_the_learned_potential": {"cubic_cell_side_angstrom": 10.871, "positions_angstrom": {"Ga": [[8.92, 8.031, 0.592], [1.32, 6.898, 7.792], [5.461, 6.816, 1.522], [6.907, 1.931, 6.318], [6.616, 9.829, 1.917], [5.133, 7.107, 4.703], [6.541, 1.507, 0.184], [0.397, 4.187, 10.0], [7.299, 6.59, 6.609], [10.072, 5.703, 5.841], [9.259, 0.341, 0.445], [3.276, 5.066, 3.166], [3.31, 10.596, 2.601], [1.028, 3.795, 7.121]], "In": [[4.851, 3.844, 0.017], [9.119, 3.48, 4.119], [8.084, 4.034, 8.498], [8.21, 4.472, 0.781], [0.107, 5.637, 2.186], [1.782, 7.86, 4.655], [2.883, 6.368, 10.731], [1.839, 0.049, 5.597], [4.462, 4.956, 7.496], [4.473, 9.546, 10.552]], "O": [[5.934, 0.35, 6.904], [5.775, 0.391, 9.827], [10.734, 0.229, 1.519], [3.451, 6.714, 4.023], [8.098, 7.706, 5.339], [8.883, 8.886, 2.398], [3.725, 10.454, 4.412], [1.622, 4.363, 3.08], [10.835, 8.281, 8.415], [2.251, 7.807, 9.27], [2.22, 9.021, 6.365], [4.853, 10.424, 1.567], [2.444, 1.274, 1.885], [7.55, 3.863, 2.566], [4.936, 7.913, 9.206], [7.583, 0.458, 1.325], [6.419, 9.288, 3.622], [5.389, 2.4, 1.492], [7.201, 8.037, 7.843], [2.045, 9.277, 2.899], [6.367, 5.705, 0.297], [9.04, 9.631, 10.323], [7.235, 3.257, 5.03], [0.121, 1.018, 6.511], [7.659, 0.549, 5.045], [5.276, 2.852, 7.201], [0.633, 0.219, 9.431], [4.031, 7.772, 0.876], [0.037, 9.877, 4.531], [0.056, 8.301, 0.671], [8.907, 6.382, 1.634], [0.912, 5.208, 8.394], [6.831, 3.196, 10.279], [0.592, 6.825, 6.082], [8.594, 7.171, 9.826], [3.71, 10.145, 8.584], [5.718, 5.903, 5.947], [6.468, 5.389, 8.364], [6.759, 8.311, 0.767], [2.433, 10.121, 0.134], [0.97, 2.808, 0.401], [3.188, 6.659, 7.143], [3.586, 2.063, 9.81], [10.672, 3.958, 5.771], [5.262, 1.564, 4.547], [9.083, 10.457, 7.396], [3.838, 4.968, 9.531], [5.108, 8.581, 5.894], [4.392, 3.93, 4.096], [10.101, 1.66, 3.863], [8.405, 2.315, 7.415], [2.773, 3.981, 6.509], [8.755, 5.576, 7.112], [1.036, 5.563, 0.301], [10.14, 3.692, 2.195], [9.323, 5.591, 4.145], [1.986, 1.86, 4.403], [0.255, 7.39, 3.279], [3.141, 1.195, 6.809], [4.104, 5.243, 1.535], [6.24, 6.676, 3.21], [0.44, 2.795, 8.577], [9.01, 1.546, 10.015], [9.417, 4.428, 10.034]], "Sn": [[6.618, 6.971, 9.59], [5.67, 10.402, 5.057], [1.991, 1.22, 10.716], [8.919, 8.791, 8.46], [4.578, 1.099, 8.267], [10.016, 1.243, 8.314], [6.019, 2.987, 3.351], [0.094, 9.314, 2.499], [0.872, 2.409, 2.661], [0.946, 9.168, 9.973], [8.258, 7.203, 3.467], [3.857, 8.487, 7.513], [3.613, 2.537, 5.409], [9.574, 0.257, 5.301]]}}, "structure_relaxed_by_dft": {"cubic_cell_side_angstrom": 10.847, "positions_angstrom": {"Ga": [[8.905, 8.015, 0.581], [1.323, 6.894, 7.766], [5.448, 6.795, 1.52], [6.887, 1.927, 6.321], [6.64, 9.797, 1.929], [5.121, 7.098, 4.685], [6.506, 1.492, 0.204], [0.399, 4.186, 9.97], [7.279, 6.573, 6.6], [10.045, 5.683, 5.828], [9.249, 0.359, 0.442], [3.249, 5.058, 3.147], [3.31, 10.571, 2.587], [1.035, 3.784, 7.097]], "In": [[4.838, 3.83, 0.002], [9.081, 3.465, 4.107], [8.048, 4.009, 8.481], [8.201, 4.443, 0.777], [0.093, 5.623, 2.18], [1.774, 7.842, 4.643], [2.877, 6.356, 10.709], [1.837, 0.035, 5.595], [4.463, 4.936, 7.474], [4.477, 9.525, 10.54]], "O": [[5.921, 0.327, 6.901], [5.77, 0.372, 9.806], [10.73, 0.252, 1.527], [3.436, 6.711, 3.994], [8.119, 7.699, 5.341], [8.841, 8.893, 2.39], [3.709, 10.425, 4.412], [1.596, 4.341, 3.071], [10.822, 8.275, 8.386], [2.26, 7.799, 9.249], [2.204, 8.99, 6.371], [4.874, 10.413, 1.574], [2.454, 1.285, 1.883], [7.516, 3.866, 2.561], [4.924, 7.896, 9.196], [7.586, 0.476, 1.349], [6.384, 9.231, 3.631], [5.361, 2.395, 1.499], [7.17, 8.04, 7.823], [2.035, 9.254, 2.9], [6.357, 5.682, 0.291], [9.012, 9.624, 10.288], [7.202, 3.254, 5.025], [0.133, 1.021, 6.494], [7.628, 0.538, 5.023], [5.32, 2.845, 7.255], [0.639, 0.222, 9.416], [4.014, 7.769, 0.893], [0.018, 9.845, 4.531], [0.056, 8.301, 0.673], [8.882, 6.373, 1.624], [0.919, 5.202, 8.371], [6.816, 3.176, 10.254], [0.589, 6.811, 6.055], [8.59, 7.152, 9.785], [3.682, 10.136, 8.574], [5.71, 5.872, 5.914], [6.45, 5.391, 8.342], [6.749, 8.295, 0.744], [2.439, 10.101, 0.154], [0.972, 2.805, 0.402], [3.19, 6.639, 7.123], [3.591, 2.066, 9.795], [10.648, 3.931, 5.746], [5.234, 1.557, 4.537], [9.072, 10.435, 7.373], [3.825, 4.96, 9.501], [5.098, 8.559, 5.898], [4.374, 3.929, 4.081], [10.051, 1.643, 3.848], [8.413, 2.304, 7.382], [2.781, 3.977, 6.474], [8.739, 5.558, 7.112], [1.028, 5.564, 0.303], [10.093, 3.672, 2.169], [9.291, 5.568, 4.132], [1.948, 1.84, 4.379], [0.22, 7.378, 3.277], [3.144, 1.203, 6.789], [4.09, 5.224, 1.519], [6.242, 6.643, 3.201], [0.471, 2.777, 8.563], [9.009, 1.577, 9.992], [9.396, 4.438, 9.998]], "Sn": [[6.609, 6.961, 9.576], [5.653, 10.374, 5.055], [2.003, 1.225, 10.694], [8.905, 8.765, 8.426], [4.577, 1.101, 8.252], [10.009, 1.243, 8.296], [5.995, 2.981, 3.35], [0.086, 9.302, 2.504], [0.841, 2.384, 2.635], [0.958, 9.153, 9.954], [8.25, 7.19, 3.463], [3.847, 8.469, 7.511], [3.568, 2.525, 5.356], [9.545, 0.261, 5.303]]}}, "run_times": ["melt and quench on the learned potential PET-MAD-S 1.6, 6 runs (102 atoms): 2,312 to 3,152 s each on 16 vCPUs (AMD EPYC, Intel Xeon).", "r²SCAN+rVV10 relaxation in VASP, 6 runs (102 atoms): 660 to 4,193 s each on 16 vCPUs (AMD EPYC, Intel Xeon).", "r²SCAN response to a field in VASP, 4 runs (102 atoms): 1,632 to 3,161 s each on 16 vCPUs (AMD EPYC, Intel Xeon).", "r²SCAN+rVV10 force constants in VASP, 4 runs (102 atoms): 1,277 to 1,731 s each on 16 vCPUs (AMD EPYC).", "r²SCAN+rVV10 elastic constants in VASP, 6 runs (102 atoms): 2,187 to 4,178 s each on 16 vCPUs (AMD EPYC, Intel Xeon).", "HSE06 levels in VASP, 4 runs (102 atoms): 259 to 524 s each on 16 vCPUs (AMD EPYC, Intel Xeon).", "r²SCAN optical spectrum in VASP, 4 runs (102 atoms): 1,290 to 2,316 s each on 16 vCPUs (AMD EPYC, Intel Xeon)."]}